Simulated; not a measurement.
{"formula": "Li4TeO5", "space_group": "P-1", "property": "dielectric response", "method": {"name": "r²SCAN perturbation theory, at 0 K", "program": "dft", "known_error": "In our tests against measurements, in r²SCAN, electronic permittivities of main-group and closed-shell compounds were typically 4% too high (65 crystals), and static ones under 20 were 4% off (85, mostly measured at room temperature)."}, "notes": ["The indices and the reflectance, at normal incidence, hold well below the gap and above the vibrations, and the polarisability is by Clausius and Mossotti's relation. A single permittivity is a mean over directions, and the single index and the reflectance follow from the mean electronic permittivity. The principal indices are listed lowest first, and the birefringence is their spread.", "Tensors have x along a and y in the plane of a and b, and a Born tensor is that of the atom at its site's listed position, with a row for each direction of the field. An element's sites are numbered in the structure's order.", "The listed frequencies are harmonic, at Γ and transverse, with each degenerate set given once. Stability away from Γ wasn't calculated.", "The values leave out spin–orbit coupling.", "The remaining notes are on the crystal's structure and ground state.", "The gap in r²SCAN is typically 20 to 30% too narrow, by our tests."], "values": {"static_permittivity": 16.9, "electronic_permittivity": 3.2, "ionic_permittivity": 13.7, "refractive_index": 1.79, "principal_refractive_indices": [1.749, 1.786, 1.829], "birefringence": 0.08, "reflectance_below_the_gap": 0.08, "electronic_polarisability_Å3_per_formula_unit": 9.2, "static_permittivity_tensor": [[15.0, -5.7, -3.8], [-5.7, 17.9, 5.9], [-3.8, 5.9, 17.6]], "electronic_permittivity_tensor": [[3.16, 0.05, -0.02], [0.05, 3.11, 0.08], [-0.02, 0.08, 3.32]], "born_charges_e": [{"site": "Li1", "mean": 1.0, "tensor": [[1.37, -0.14, 0.06], [-0.07, 0.72, 0.08], [0.03, 0.08, 0.92]]}, {"site": "Li2", "mean": 1.16, "tensor": [[0.9, -0.07, -0.23], [-0.07, 1.31, -0.04], [-0.24, -0.09, 1.28]]}, {"site": "Li3", "mean": 1.22, "tensor": [[1.16, 0.03, 0.11], [0.06, 1.33, -0.08], [0.16, -0.14, 1.17]]}, {"site": "Li4", "mean": 1.05, "tensor": [[1.19, 0, -0.02], [-0.01, 0.75, 0.16], [0, 0.13, 1.2]]}, {"site": "Li5", "mean": 1.13, "tensor": [[1.09, 0.12, 0], [0.03, 1.37, -0.15], [-0.04, -0.07, 0.93]]}, {"site": "Te", "mean": 4.47, "tensor": [[4.3, 0.14, -0.04], [0.2, 4.04, 0.36], [-0.04, 0.39, 5.09]]}, {"site": "O1", "mean": -1.75, "tensor": [[-2.03, -0.42, 0.1], [-0.37, -1.7, 0.07], [0.08, -0.01, -1.53]]}, {"site": "O2", "mean": -1.82, "tensor": [[-1.68, 0.13, -0.3], [0.09, -1.59, 0.21], [-0.34, 0.23, -2.2]]}, {"site": "O3", "mean": -1.75, "tensor": [[-1.96, -0.33, 0.11], [-0.33, -1.7, 0.02], [0.16, 0.07, -1.58]]}, {"site": "O4", "mean": -1.89, "tensor": [[-1.54, 0.17, -0.06], [0.15, -1.67, -0.28], [-0.03, -0.33, -2.46]]}, {"site": "O5", "mean": -1.74, "tensor": [[-1.64, 0.25, 0.18], [0.24, -1.86, -0.33], [0.16, -0.27, -1.71]]}], "infrared_active_frequencies_cm-1": [82, 209, 230, 247, 251, 270, 274, 282, 312, 318, 327, 331, 347, 359, 362, 388, 405, 414, 432, 443, 465, 469, 484, 524, 556, 604, 662, 677, 710, 721], "permittivity_that_each_adds": [5.44, 0.71, 0.42, 0.5, 0.07, 0.76, 0.15, 0.4, 0.41, 0.38, 0.4, 0.4, 0.67, 0.56, 1.03, 0.13, 0.27, 0.05, 0.02, 0.01, 0.23, 0.04, 0.05, 0.07, 0.04, 0.1, 0.05, 0.17, 0.1, 0.04], "other_optical_frequencies_cm-1": [106, 158, 229, 240, 242, 264, 284, 290, 311, 318, 331, 347, 365, 381, 385, 399, 408, 449, 476, 483, 508, 518, 585, 654, 693, 701, 744], "highest_polar_longitudinal_frequency_cm-1": 797}, "structure": {"cell": {"a": 5.1, "b": 5.162, "c": 7.749, "alpha": 107.7, "beta": 101.99, "gamma": 101.72}, "sites": [["Li", "1a", 0, 0, 0], ["Li", "1f", 0.5, 0, 0.5], ["Li", "2i", 0.0739, 0.196, 0.6813], ["Li", "2i", 0.2043, 0.3861, 0.3961], ["Li", "2i", 0.271, 0.6058, 0.1127], ["Te", "2i", 0.3911, 0.7893, 0.788], ["O", "2i", 0.0755, 0.6101, 0.847], ["O", "2i", 0.1636, 0.817, 0.5725], ["O", "2i", 0.2812, 0.0097, 0.2494], ["O", "2i", 0.3677, 0.1688, 0.9561], ["O", "2i", 0.449, 0.4384, 0.6694]], "relaxed_in": "r²SCAN", "starting_structure": "a measured one from the Crystallography Open Database"}, "ground_state": {"method": "r²SCAN", "program": "dft", "energy_above_hull_meV_per_atom": 0, "magnetic_order": "none"}, "notes_on_the_results": {"notes": ["Of the 13.7 that the ions add to the mean permittivity, 5.44 comes from the vibration at 82 cm⁻¹ (kinetic energy 93% Li). The polar vibrations' mean frequency, weighted by what each adds and taken over inverse squares, is 124 cm⁻¹.", "The lowest optical vibration's kinetic energy is 93% Li, and the highest one's 89% O.", "The structure's symmetry forbids piezoelectricity."]}, "run_times": {"this_property": ["r²SCAN DFPT Γ-point phonons, permittivity and Born charges with their ground state (20 atoms, 60 k-points, further k-points of its own for the field's response): 63 s on 16 vCPUs (Intel Xeon)."]}}